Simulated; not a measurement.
{"material": "Zn0.67Mg0.33O with Hf on 2.08% of the cation sites and compensating vacancies on 2.08% of the cation sites, stress-free", "series": ["Zn0.67Mg0.33O with 1 X on cation sites and 1 cation vacancy, in a cell of 48 formula units, stress-free: the element X changes", "Zn0.67Mg0.33O with n Hf on cation sites and n cation vacancies, in a cell of 48 formula units, stress-free: the number n changes"], "method": "Plane-wave PAW DFT in our DFT code, with static nuclei, in a neutral periodic cell of 48 formula units, Zn30Mg16HfO48. Structures were searched with the learned potential PET-MAD, which also proposed the steps, and relaxed on r²SCAN+rVV10's forces at the k-point (¼, ¼, ¼). Values in r²SCAN, PBEsol and LDA are each relaxed again in that functional, on its own lattice, and HSE06's are single points on the r²SCAN+rVV10 structures. Energies, gaps and charges are taken on four k-points that include Γ, after a search for lower electronic states, which also tries spin in the main method, and in the others if the gap is narrow. A gap is between the last filled and the first empty level there, a defect's included. The smooth cutoff is centred at 570 eV, or 510 eV in HSE06. The cell's size and c/a are free, and it keeps its hexagonal or cubic shape. The cations are in one fixed quasi-random arrangement. Coordinations are Hoppe's effective ones, with their weighted bond lengths. PET-MAD tried each compensating vacancy or guest anion on each site in turn, separately in each stress-free phase. The layered structure is the wurtzite's own cell, relaxed with each column's mean buckling held at zero, so it needn't be a minimum. Rock salt and zinc blende have a quasi-random arrangement of their own. Two cells' levels are lined up by the mean electrostatic potential at their O atoms. There is no vibrational, surface or interface energy.", "known_errors": ["The checks against measurements give mean differences, for r²SCAN+rVV10 unless another method is named. Our marks were set beforehand. A value's is in brackets, and changes between compositions or stresses have to be within 50% of their size, with 80% going the right way.", "The lattice constant a, against AlScN and GaScN films: 0.8% off on 13 values (mark 1%); the changes are 31% off; 9 of 9 go the right way. This met our marks.", "The ratio c/a, against AlScN, AlBN, GaScN and ZnMgO films: 0.9% off on 20 values (mark 1.5%); the changes are 33% off; 12 of 12 go the right way. This met our marks.", "The HSE06 gap, against AlScN, AlBN, AlYN and ZnMgO films: 12% off on 13 values (mark 10%); the changes are 39% off; 7 of 8 go the right way. This missed our marks.", "The dopant's share past which rock salt is lower than wurtzite, against where it first appears in films: 33% off on 4 values (mark 25%). This missed our marks. It's 49% against 35 to 40% in AlScN, 37% against 58% in ZnMgO, and 19% against 30% in AlCrN.", "Other dopants weren't checked, nor the effects of vacancies or strain.", "VASP's r²SCAN+rVV10 differs by 1% on 7 energies (of 339 meV per formula unit on average).", "In undoped crystals, on 33 energies (of 350 meV per formula unit on average), the differences from the RPA are 3% for r²SCAN+rVV10, 5% for r²SCAN, 9% for PBEsol, 6% for LDA and 4% for HSE06.", "A doped cell's stress-free phases are searched twice, the second time harder. So a lower form may remain.", "Another quasi-random arrangement of the dopants changed 36 energies between phases by 5% on average, and 27 meV per formula unit at most."], "energy_over_the_wurtzite_phase_meV_per_formula_unit": {"layered hexagonal (held flat)": {"r²SCAN+rVV10": 16.6, "r²SCAN": 26.6, "PBEsol": 28.4, "LDA": 23.7, "HSE06": 37.8, "methods_agree_on_the_sign": "yes"}, "rock salt": {"r²SCAN+rVV10": -19.2, "r²SCAN": 28.8, "PBEsol": 36.8, "LDA": 13.0, "HSE06": 77.7, "methods_agree_on_the_sign": "no"}, "zinc blende": {"r²SCAN+rVV10": 44.0, "r²SCAN": 43.1, "PBEsol": 38.9, "LDA": 40.1, "HSE06": 47.0, "methods_agree_on_the_sign": "yes"}}, "lowest_of_these": {"r²SCAN+rVV10": "rock salt", "r²SCAN": "wurtzite", "PBEsol": "wurtzite", "LDA": "wurtzite", "HSE06": "wurtzite"}, "changes": {"from": "ZnO with Mg on 33.3% of the cation sites, stress-free", "the layered hexagonal (held flat) phase's energy over the wurtzite phase's, in meV per formula unit": {"r²SCAN+rVV10": -25.6, "r²SCAN": -27.1, "PBEsol": -26.9, "LDA": -26.2, "HSE06": -29.6, "methods_agree_on_the_sign": "yes"}, "the rock salt phase's energy over the wurtzite phase's, in meV per formula unit": {"r²SCAN+rVV10": -34.7, "r²SCAN": -36.2, "PBEsol": -36.1, "LDA": -37.8, "HSE06": -38.9, "methods_agree_on_the_sign": "yes"}, "the zinc blende phase's energy over the wurtzite phase's, in meV per formula unit": {"r²SCAN+rVV10": 15.6, "r²SCAN": 14.3, "PBEsol": 14.3, "LDA": 16.3, "HSE06": 13.4, "methods_agree_on_the_sign": "yes"}, "the wurtzite phase's gap, in eV": {"r²SCAN+rVV10": -0.17, "r²SCAN": -0.2, "PBEsol": -0.19, "LDA": -0.18, "HSE06": -0.22, "methods_agree_on_the_sign": "yes"}, "the wurtzite phase's last filled and first empty levels, in eV": {"HSE06": [0.29, 0.07]}}, "phases": {"wurtzite": {"search": "PET-MAD relaxed 91 starts, of which 91 kept this phase, and r²SCAN+rVV10 refined 8.", "r²SCAN+rVV10": {"a_A": 3.267, "c_A": 5.075, "c_over_a": 1.554, "mean_u": 0.3989, "least_and_most_buckling_of_a_column_A": [0.03, 0.57], "volume_per_cation_site_A3": 23.45, "by_element": {"Zn": {"coordination": 4.0, "bond_A": 1.971, "bader_charge_e": 1.28}, "Mg": {"coordination": 4.0, "bond_A": 1.964, "bader_charge_e": 1.74}, "Hf": {"coordination": 4.7, "bond_A": 2.022, "bader_charge_e": 2.61}, "O": {"coordination": 3.9, "bond_A": 1.97, "bader_charge_e": -1.43}}}, "r²SCAN": {"a_A": 3.272, "c_A": 5.106}, "PBEsol": {"a_A": 3.27, "c_A": 5.108}, "LDA": {"a_A": 3.231, "c_A": 5.042}, "gap_eV": {"r²SCAN+rVV10": 1.86, "r²SCAN": 1.87, "PBEsol": 1.29, "LDA": 1.41, "HSE06": 3.12}, "lowest_sites_found": [{"what": "cation vacancy", "bonded_sites": ["O", "O", "O", "O"], "nearest_dopant_A": 5.1}]}, "layered hexagonal (held flat)": {"r²SCAN+rVV10": {"a_A": 3.436, "c_A": 4.378, "c_over_a": 1.274, "mean_u": 0.5, "least_and_most_buckling_of_a_column_A": [0.0, 0.0], "volume_per_cation_site_A3": 22.38, "by_element": {"Zn": {"coordination": 4.5, "bond_A": 2.03, "bader_charge_e": 1.3}, "Mg": {"coordination": 4.6, "bond_A": 2.02, "bader_charge_e": 1.74}, "Hf": {"coordination": 4.9, "bond_A": 2.007, "bader_charge_e": 2.58}, "O": {"coordination": 4.5, "bond_A": 2.027, "bader_charge_e": -1.45}}}, "r²SCAN": {"a_A": 3.444, "c_A": 4.395}, "PBEsol": {"a_A": 3.441, "c_A": 4.406}, "LDA": {"a_A": 3.402, "c_A": 4.342}, "gap_eV": {"r²SCAN+rVV10": 2.02, "r²SCAN": 2.06, "PBEsol": 1.48, "LDA": 1.59, "HSE06": 3.27}, "last_filled_and_first_empty_levels'_shifts_from_the_wurtzite_phase_eV": {"HSE06": [-0.05, 0.1]}}, "rock salt": {"search": "PET-MAD relaxed 91 starts, of which 91 kept this phase, and r²SCAN+rVV10 refined 13.", "r²SCAN+rVV10": {"a_A": 4.243, "volume_per_cation_site_A3": 19.1, "by_element": {"Zn": {"coordination": 5.9, "bond_A": 2.123, "bader_charge_e": 1.32}, "Mg": {"coordination": 5.9, "bond_A": 2.102, "bader_charge_e": 1.75}, "Hf": {"coordination": 5.9, "bond_A": 2.082, "bader_charge_e": 2.65}, "O": {"coordination": 5.8, "bond_A": 2.115, "bader_charge_e": -1.47}}}, "r²SCAN": {"a_A": 4.255}, "PBEsol": {"a_A": 4.256}, "LDA": {"a_A": 4.204}, "gap_eV": {"r²SCAN+rVV10": 2.42, "r²SCAN": 2.41, "PBEsol": 1.69, "LDA": 1.92, "HSE06": 3.61}, "last_filled_and_first_empty_levels'_shifts_from_the_wurtzite_phase_eV": {"HSE06": [0.09, 0.58]}, "lowest_sites_found": [{"what": "cation vacancy", "bonded_sites": ["O", "O", "O", "O", "O", "O"], "nearest_dopant_A": 3.0}]}, "zinc blende": {"search": "PET-MAD relaxed 91 starts, of which 91 kept this phase, and r²SCAN+rVV10 refined 8.", "r²SCAN+rVV10": {"a_A": 4.554, "volume_per_cation_site_A3": 23.61, "by_element": {"Zn": {"coordination": 4.0, "bond_A": 1.97, "bader_charge_e": 1.27}, "Mg": {"coordination": 4.0, "bond_A": 1.956, "bader_charge_e": 1.73}, "Hf": {"coordination": 4.0, "bond_A": 1.956, "bader_charge_e": 2.53}, "O": {"coordination": 3.9, "bond_A": 1.966, "bader_charge_e": -1.42}}}, "r²SCAN": {"a_A": 4.567}, "PBEsol": {"a_A": 4.566}, "LDA": {"a_A": 4.51}, "gap_eV": {"r²SCAN+rVV10": 1.64, "r²SCAN": 1.67, "PBEsol": 1.1, "LDA": 1.23, "HSE06": 2.8}, "last_filled_and_first_empty_levels'_shifts_from_the_wurtzite_phase_eV": {"HSE06": [0.16, -0.16]}, "lowest_sites_found": [{"what": "cation vacancy", "bonded_sites": ["O", "O", "O", "O"], "nearest_dopant_A": 3.2}]}}, "r²SCAN+rVV10_structure_of_the_wurtzite_phase": {"cell_A": [[9.8, 0.0, 0.0], [0.0, 11.316, 0.0], [0.0, 0.0, 10.15]], "fractional_positions": {"Zn": "0.0004 0.9994 0.0003; 0.1702 0.2462 0.0003; 0.0000 0.1649 0.2502; 0.9986 0.0014 0.5011; 0.1653 0.2523 0.5036; 0.9998 0.1718 0.7524; 0.1719 0.4164 0.7524; 0.1682 0.9219 0.2596; 0.9999 0.4998 0.5159; 0.1683 0.9264 0.7440; 0.3351 0.1672 0.2550; 0.5022 0.4175 0.2530; 0.5020 0.2498 0.5044; 0.3357 0.5026 0.0060; 0.4921 0.7494 0.0003; 0.5005 0.9169 0.2514; 0.5025 0.7499 0.5033; 0.5003 0.9143 0.7532; 0.8307 0.2474 0.0007; 0.6650 0.1660 0.2532; 0.6673 0.9981 0.5055; 0.8337 0.2511 0.5032; 0.6665 0.1678 0.7528; 0.8340 0.4188 0.7516; 0.6632 0.4992 0.0027; 0.8288 0.9236 0.2550; 0.6697 0.5006 0.5027; 0.8342 0.7466 0.5159; 0.6723 0.6661 0.7520; 0.8361 0.9184 0.7500", "Mg": "0.1698 0.4108 0.2511; 0.0005 0.4959 0.9839; 0.1533 0.7459 0.9200; 0.1590 0.7480 0.5203; 0.3290 0.9971 0.0025; 0.4983 0.2505 0.0027; 0.3346 0.9994 0.5014; 0.3357 0.1666 0.7523; 0.5023 0.4166 0.7529; 0.3380 0.6696 0.2608; 0.3332 0.4974 0.5008; 0.3425 0.6620 0.7439; 0.6654 0.0004 0.9981; 0.8312 0.4114 0.2517; 0.8291 0.7524 0.9838; 0.6617 0.6683 0.2509", "Hf": "0.0018 0.6692 0.2213", "O": "0.9998 0.9972 0.1976; 0.1675 0.2468 0.1962; 0.9999 0.1676 0.4451; 0.1652 0.4181 0.4437; 0.9991 0.0060 0.6950; 0.1699 0.2482 0.6977; 0.9998 0.1675 0.9479; 0.1712 0.4147 0.9511; 0.0012 0.4937 0.1932; 0.1733 0.7536 0.2115; 0.9985 0.6653 0.4287; 0.1661 0.9140 0.4547; 0.0035 0.4916 0.7053; 0.1784 0.7557 0.7153; 0.0007 0.6673 0.0072; 0.1640 0.9177 0.9424; 0.3330 0.0009 0.1977; 0.4999 0.2515 0.1962; 0.3335 0.1669 0.4494; 0.5019 0.4166 0.4477; 0.3391 0.0033 0.6939; 0.5002 0.2514 0.6993; 0.3359 0.1633 0.9459; 0.4985 0.4158 0.9469; 0.3325 0.5033 0.2037; 0.4984 0.7505 0.1969; 0.3293 0.6670 0.4561; 0.5008 0.9165 0.4458; 0.3382 0.4965 0.6929; 0.5053 0.7494 0.6964; 0.3302 0.6640 0.9395; 0.4977 0.9166 0.9487; 0.6646 0.0011 0.1925; 0.8327 0.2473 0.1967; 0.6676 0.1652 0.4475; 0.8360 0.4176 0.4444; 0.6658 0.0015 0.6995; 0.8316 0.2506 0.6969; 0.6633 0.1668 0.9481; 0.8301 0.4153 0.9498; 0.6699 0.5017 0.1989; 0.8261 0.7547 0.1918; 0.6691 0.6669 0.4436; 0.8336 0.9135 0.4475; 0.6664 0.4997 0.6969; 0.8314 0.7543 0.7047; 0.6622 0.6659 0.9501; 0.8323 0.9196 0.9469"}}, "run_times": ["one phase's search with PET-MAD, and its r²SCAN+rVV10 relaxations in our DFT code, 6 runs (95 atoms): 308 to 514 s each on 8 vCPUs (AMD EPYC 9755, Intel Xeon, Intel Xeon Platinum 8488C).", "one route's r²SCAN+rVV10 relaxations and elastic bands in our DFT code, with starts and steps from PET-MAD (95 atoms): 774 s on 8 vCPUs (AMD EPYC 9755).", "r²SCAN+rVV10 single points in our DFT code, with a search for lower electronic states and Bader charges (95 atoms): 693 s on 8 vCPUs (AMD EPYC 9755).", "the phases, bands and saddle relaxed again in r²SCAN, in our DFT code, with steps from PET-MAD (95 atoms): 557 s on 8 vCPUs (AMD EPYC 9755).", "r²SCAN single points in our DFT code, with a search for lower electronic states (95 atoms): 369 s on 8 vCPUs (AMD EPYC 9755).", "the phases, bands and saddle relaxed again in PBEsol, in our DFT code, with steps from PET-MAD (95 atoms): 458 s on 8 vCPUs (AMD EPYC 9755).", "PBEsol single points in our DFT code, with a search for lower electronic states (95 atoms): 114 s on 8 vCPUs (AMD EPYC 9755).", "the phases, bands and saddle relaxed again in LDA, in our DFT code, with steps from PET-MAD (95 atoms): 535 s on 8 vCPUs (AMD EPYC 9755).", "LDA single points in our DFT code, with a search for lower electronic states (95 atoms): 95 s on 8 vCPUs (AMD EPYC 9755).", "HSE06 single points in our DFT code, with a search for lower electronic states (95 atoms): 43 s on one H100."]}